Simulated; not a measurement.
{"formula": "Hf4Ga3", "space_group": "P6/mmm", "property": "optical response and colour of a metal", "method": {"name": "r²SCAN", "program": "dft", "known_error": "In our tests on 21 metals, its reflectance near 633 nm missed the measured one by 4 percentage points in the median, but by 19 to 28 in copper, TiN and AuAl₂, and in an earlier test by 38 in VN."}, "notes": ["The spectrum is that of independent particles, without local fields or spin–orbit coupling. The free electrons' damping isn't calculated, but taken as 0.1 eV. The transitions between bands are smeared by 0.1 eV, and their lifetimes, which would smooth peaks and dips, are left out.", "A reflectance is a flat surface's at normal incidence, and the colour is that of its mirror reflection in daylight. They and ε are means over polarisations. The film is free-standing and has that mean ε, and the sunlight is AM1.5G. The sphere is far smaller than the wavelength, and a value for a range is a mean over photon energy.", "The lowest plasmon is taken as the first energy at which ε₁ rises through zero with an ε₂ under 2, or under 5 if that zero is sharp. The strongest peak of energy loss can lie far higher. Over 8 eV ε₁ often grazes zero, so the plasmon can be many eV wide, and another zero could have counted. Its energy hasn't been tested against measurement."], "structure": {"cell": {"a": 5.296, "c": 5.317}, "sites": [["Hf", "2c", "1/3", "2/3", 0], ["Hf", "2e", 0, 0, 0.2418], ["Ga", "3g", 0.5, 0, 0.5]], "relaxed_in": "r²SCAN", "starting_structure": "a calculated one from the Alexandria database"}, "values": {"unscreened_plasma_energy_of_free_electrons_eV": 3.88, "least_unscreened_plasma_energy_over_polarisations_eV": 2.98, "polarisation_of_plasmon_and_onset": "along c", "lowest_plasmon_eV": 16.4, "interband_onset_eV": null, "reflectance_percent": {"450 nm": 55, "550 nm": 54, "633 nm": 54, "650 nm": 54}, "permittivity_at_633_nm": {"ε1": 3.5, "ε2": 23}, "interband_ε2": {"0.5 eV": 24, "0.75 eV": 33, "1 eV": 40, "1.25 eV": 41, "1.5 eV": 32, "2 eV": 23, "3 eV": 16, "5 eV": 14}, "colour_CIELAB": {"L*": 79, "a*": -1, "b*": -1, "C*": 2}, "sunlight_absorbed_by_an_opaque_piece_percent": 42, "daylight_through_a_10_nm_film_percent": 18, "width_of_hyperbolic_range_eV": 0.0, "absorption_of_a_small_sphere_in_water_um2_per_um3": {"400 to 700 nm": 12, "700 to 1350 nm": 4.1}, "mean_interband_ε2_from_800_to_2500_nm": 36}, "ground_state": {"method": "r²SCAN", "program": "dft", "energy_above_hull_meV_per_atom": 57, "magnetic_order": "none"}, "notes_on_the_results": {"notes": ["The free electrons' plasma energy is 3.88 eV (3.0 across c and 5.2 along c). The plasmon is given for light polarised along c, where the crystal conducts best. That polarisation's ε₁ first rises through zero at 0.85 eV, but with an ε₂ of 21 that is too damped to count as a plasmon. The lowest zero that is sharp, or has little loss, is the plasmon at 16.40 eV.", "Up to 8 eV, the mean ε₂ of the transitions between bands has local peaks of 43 at 1.1 eV and 14 at 5.0 eV. For light polarised along c, the ε₂ of the transitions between bands is already over 1 at 0.3 eV, the lowest energy that is looked at, so no onset is given. A clear window, in which it stays under 1 just above the plasmon, is looked for only where the plasmon lies under 5 eV.", "The absorption of a small sphere of it in water has no strong, clear peak between 0.5 and 5 eV, but rises to 37 μm² per μm³ by 5 eV. The sphere's plasmon needs ε₁ near −3.5 and a small ε₂.", "From 0.44 eV to 0.84 eV, ε₁ is negative for one polarisation and positive for another, and that is the widest of several such stretches. But to count as hyperbolic it has to be larger in size than ε₂ in both, and no such range is 0.05 eV wide. Within that stretch it comes nearest at 0.71 eV, where ε is 28 + 42i across c and −16 + 22i along c."]}, "run_times": {"this_property": ["r²SCAN single point with independent-particle optics (7 atoms, 8×8×8 k-mesh, 132 bands, k·p interpolation between the k-points): 69 s on 4 vCPUs (AMD EPYC)."]}}